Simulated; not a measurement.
{"formula": "K3TbGe3O8(OH)2", "space_group": "Pnma", "property": "effective masses", "method": {"name": "r²SCAN without spin–orbit coupling or phonons, as the bare bands' conductivity masses, averaged over each edge's carriers at 300 K", "program": "Our DFT code and BoltzTraP2 26.3.1"}, "notes": ["A carrier's mass is the harmonic mean over directions.", "The distance to the next band is the least at one k-point, among the states within 0.1 eV of the edge.", "Real 4f levels, which are left out, can lie within the gap, and then take the place of a band edge.", "Coordinates of k are in the reciprocal axes of the conventional cell.", "The remaining notes are on the crystal's structure and ground state.", "Tb is calculated as trivalent, with its 4f electrons held in the core, so their moment and levels are left out. Its PAW file is pslibrary's, regenerated with an added f projector that was set by agreement with VASP.", "Tb's filled 4f level can really lie above the anions' bands, and narrow the gap greatly.", "The gap in r²SCAN is usually too narrow, unless a real 4f level lies inside it."], "caution": "Some of these results are doubtful; see the notes after them.", "structure": {"cell": {"a": 13.702, "b": 13.609, "c": 6.052}, "sites": [["K", "4c", 0.1293, 0.25, 0.0802], ["K", "8d", 0.1324, 0.0177, 0.4133], ["Tb", "4c", 0.458, 0.25, 0.9146], ["Ge", "4c", 0.2447, 0.25, 0.589], ["Ge", "8d", 0.0992, 0.599, 0.9112], ["O", "4c", 0.1198, 0.25, 0.5782], ["O", "4c", 0.2968, 0.25, 0.8465], ["O", "8d", 0.0324, 0.6298, 0.1448], ["O", "8d", 0.0401, 0.6269, 0.6677], ["O", "8d", 0.131, 0.029, 0.9148], ["O", "8d", 0.2195, 0.6473, 0.9228], ["H", "8d", 0.0711, 0.0687, 0.8832]], "relaxed_in": "r²SCAN", "starting_structure": "a measured one from the Crystallography Open Database"}, "values": {"electron_mass_mₑ": 0.48, "electron_density_of_states_mass_mₑ": 0.48, "effective_density_of_conduction_states_at_300_K_per_cm3": 8.3e+18, "conduction_bottom_at": "Γ", "distance_to_the_next_conduction_band_eV": 0.68, "hole_mass_mₑ": 17, "hole_masses_by_direction_mₑ": {"along c": 9.5, "along a": 22, "along b": 42}, "hole_density_of_states_mass_mₑ": 20, "effective_density_of_valence_states_at_300_K_per_cm3": 2.3e+21, "valence_top_at": "near k = (0, 0, 0.29)", "distance_to_the_next_valence_band_eV": 0.0}, "ground_state": {"method": "r²SCAN", "program": "our DFT code", "energy_above_hull_meV_per_atom": 0, "magnetic_order_without_4f_moments": "none"}, "notes_on_the_results": {"notes": ["The valence band comes within 0.02 eV of its top at Γ too."], "on_the_method": {"known_error": "We have no test on bands as narrow as its holes', whose masses depend strongly on the functional, and whose real carriers often hop as small polarons."}}, "run_times": {"this_property": ["Our DFT code, r²SCAN single point with band energies, 6 runs (76 atoms, 8 k-points): from 19 s (bands at 16 k-points) to 5.3 min (bands at 320 k-points) on 16 vCPUs, summing to 15 min.", "BoltzTraP2, band interpolation and Boltzmann transport (76 atoms, 30 bands, 368 irreducible k-points): 12 s on 4 vCPUs (AMD EPYC).", "Together these used 4.1 vCPU-hours."]}}